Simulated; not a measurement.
{"material": "amorphous SiO₂/largely crystalline HfO₂ with an oxide layer of 75% Nd and 25% Mo", "family": "dipole layers between amorphous silica and largely crystalline hafnia", "design": {"dopant": "Nd", "codopant": "Mo", "share": 25}, "added_cations_1e14_per_cm2": {"Mo": 1.81, "Nd": 5.44}, "method": "Learned potentials made this structure. NEP89 quenched the two films, and PET-MAD relaxed them, and then, with every mass set to 25 u, melted the middle of the stack at 5000 K, held it at 3200 K for 4.5 ps, cooled it to 1400 K in 9 ps and then to 100 K, and relaxed it. r²SCAN in our DFT code at 500 eV (PAW, Γ point, dipole correction) then relaxed it for up to 12 steps, towards 0.12 eV/Å. Atoms tagged 0 stayed where the potentials put them, and those tagged 2 moved as one body. The undoped stacks' and crystalline oxides' values were calculated beforehand in our DFT code, with the same PAW files. A threshold shift is the vacuum step of a blank, which is the same stack with a layer of HfO₂, less this stack's. The learned potential is poor for open 4f shells, so it melted La in place of Nd, and only the DFT relaxation tells the two apart. There Nd is trivalent, with its 4f electrons held in the core, so their levels are left out of the gap.", "check_against_measurements": "This method missed its check: for six elements, differences between mean shifts were 0.32 V off, where 0.25 was allowed and predicting no change gives 0.44. That supports a large change's direction, and not its size. The other quantities are unchecked. No measured shift was compared for Mo. No measured shift was compared for Nd.", "limits": "There is no silicon channel, gate metal or fixed charge, and the layer was put at the interface by hand. The potentials have no explicit long-range electrostatics. PET-MAD's energies favour large dipoles more than r²SCAN's do, so it probably exaggerates differences between layers. The slab's free faces can set its gap. The melt's height is fixed by an assumed volume for each oxide, which the added thickness mostly repeats.", "note": "This is one small glass. Its step scatters from glass to glass by 0.6 to 1.2 V, depending on the layer, so only the mean of many is a prediction. A state's shares are as our DFT code divides it among the atoms, and another division would give other shares.", "caution": "Some of these results are doubtful; see the notes after them.", "zero_of_the_shifts": "The blank only adds HfO₂ to HfO₂, which should shift nothing, yet its vacuum step lies 0.26 ± 0.05 V from that of the stack with no layer, for an unknown cause. So the zero of these shifts is unsure by about that much, and those from the blank were mostly more negative than the measured ones.", "threshold_shift_of_all_cells_V": {"mean": -0.444, "standard_error": 0.076, "cells": 126, "mean_from_the_stack_with_no_layer": -0.181}, "r2SCAN": {"vacuum_step_hafnia_less_silica_eV": -0.634, "slab_gap_eV": 2.662, "highest_filled_state_shares": {"O": 0.96, "Si": 0.0, "Hf": 0.03, "Mo": 0.0, "Nd": 0.0}, "lowest_empty_state_shares": {"O": 0.39, "Si": 0.0, "Hf": 0.03, "Mo": 0.56, "Nd": 0.02}, "threshold_shift_V": -1.196, "largest_force_left_eV_per_angstrom": 0.084, "dopants": {"Mo": {"effective_coordination_number": 4.06, "oxygen_bond_angstrom": 1.795, "share_of_its_oxygens_on_Si": 0.11, "share_of_its_oxygens_on_Hf": 0.44}, "Nd": {"effective_coordination_number": 5.16, "oxygen_bond_angstrom": 2.362, "share_of_its_oxygens_on_Si": 0.44, "share_of_its_oxygens_on_Hf": 0.41}}, "Si_O_Si_bridges": 42, "oxygens_on_one_Si": 12, "O_O_bonds": 0}, "structure_from_the_learned_potentials": {"cell_angstrom": [10.5, 10.5, 30.0], "elements": "O O Si O O Si O O O O Si Si O Si O O Si Si Si O Si O O O Si Si O O O O Si Si O O O O Si O O O O O Si O Si Si O Si O O O O Si O O O O O O O O Si O Si Si Si O O Si O O O O O Hf O O O O O O Hf Hf Hf Hf O Hf Hf O O O O O O O Hf O Hf O O O O O O Hf O Hf Hf O O Hf O Hf O O O O O Hf Hf Hf O O Hf O O O Hf O O O Hf Hf O O Hf O O O O Hf Hf O O Mo O Nd O Nd O O Mo Nd Nd Nd O O O O O O O O O Nd O O", "tags": "10011100110111100111001010010100011010000001010000110001011001111111010121122121211112211111222221211221122211222122111111112222111221221211222211111111111111111111111", "positions_angstrom": [[1.655, 1.775, 15.316], [4.109, 6.675, 7.582], [1.584, 4.051, 8.105], [9.418, 9.425, 12.207], [6.292, 6.219, 11.563], [3.992, 2.832, 11.695], [2.352, 7.379, 5.828], [8.678, 5.124, 7.722], [3.533, 1.786, 10.508], [8.554, 3.396, 9.72], [1.629, 8.667, 6.549], [2.772, 2.779, 14.66], [2.091, 8.389, 10.772], [0.978, 8.063, 9.635], [6.639, 0.064, 12.629], [1.655, 8.47, 8.175], [7.398, 9.168, 8.638], [2.676, 4.861, 16.677], [9.462, 10.08, 10.76], [2.475, 3.726, 17.827], [3.836, 0.393, 6.406], [2.869, 3.189, 7.637], [10.424, 9.276, 9.764], [0.127, 3.354, 7.94], [6.443, 10.435, 14.31], [7.943, 5.652, 6.358], [7.91, 9.407, 5.538], [0.389, 6.552, 10.036], [6.96, 10.434, 7.718], [4.137, 6.833, 10.286], [5.672, 6.67, 8.001], [6.789, 10.482, 6.097], [5.194, 10.15, 5.856], [4.258, 9.648, 10.136], [1.914, 6.25, 16.977], [5.534, 3.272, 6.763], [0.892, 5.13, 10.867], [0.074, 8.82, 6.061], [6.182, 8.06, 8.697], [6.534, 6.389, 6.67], [7.602, 4.289, 5.485], [2.514, 9.981, 6.155], [3.943, 3.288, 6.407], [5.956, 1.1, 10.17], [9.007, 8.393, 6.264], [3.698, 8.302, 10.872], [3.984, 0.674, 8.012], [2.973, 6.073, 6.576], [8.116, 2.613, 7.388], [3.692, 1.853, 5.653], [2.935, 2.939, 12.972], [1.728, 4.329, 9.708], [9.042, 3.619, 8.236], [3.614, 4.779, 5.753], [7.008, 1.477, 5.452], [4.413, 4.332, 11.111], [8.846, 6.849, 5.711], [2.372, 4.339, 15.126], [10.287, 3.915, 11.414], [8.65, 8.45, 7.862], [5.913, 5.393, 8.969], [4.424, 0.686, 9.62], [9.81, 1.195, 10.681], [9.226, 2.711, 11.003], [6.517, 1.432, 11.7], [5.28, 5.638, 10.487], [1.769, 5.588, 12.115], [7.884, 2.308, 11.871], [7.038, 2.917, 6.222], [7.922, 9.628, 10.121], [1.665, 5.462, 7.327], [5.333, 2.273, 12.396], [0.382, 6.058, 24.541], [9.256, 6.009, 20.926], [6.982, 4.419, 20.684], [8.023, 7.799, 22.532], [5.302, 0.804, 22.728], [0.22, 0.144, 17.964], [8.067, 2.548, 24.487], [8.375, 6.335, 13.71], [0.377, 2.558, 24.546], [5.25, 7.777, 20.253], [0.558, 8.705, 17.532], [6.005, 5.039, 17.807], [1.802, 7.926, 20.439], [0.375, 9.561, 24.548], [6.775, 4.299, 24.114], [8.452, 7.8, 20.353], [3.049, 0.764, 18.056], [7.138, 6.153, 16.338], [3.592, 7.45, 14.913], [1.669, 5.643, 20.135], [8.023, 4.297, 22.529], [8.067, 9.544, 24.493], [5.302, 4.304, 22.724], [1.525, 7.809, 24.118], [0.052, 0.806, 22.73], [6.908, 0.717, 20.49], [2.772, 7.815, 22.532], [8.385, 1.027, 19.227], [3.954, 9.321, 20.871], [8.023, 0.796, 22.534], [5.302, 7.807, 22.726], [7.236, 9.01, 14.624], [3.21, 0.712, 20.104], [0.05, 7.809, 22.732], [4.187, 2.554, 23.013], [6.773, 7.799, 24.117], [4.238, 5.386, 16.674], [7.728, 7.786, 18.409], [1.523, 0.809, 24.122], [8.072, 6.043, 24.487], [9.438, 2.553, 23.016], [6.195, 3.218, 17.123], [5.626, 2.552, 24.541], [2.818, 9.56, 24.492], [7.812, 4.488, 18.885], [10.287, 2.985, 17.603], [3.278, 4.449, 20.332], [1.435, 1.844, 17.467], [10.273, 0.751, 20.102], [9.394, 8.339, 16.465], [4.848, 10.28, 14.648], [3.624, 7.502, 16.972], [2.773, 4.307, 22.528], [2.823, 6.059, 24.482], [2.82, 2.562, 24.49], [9.44, 6.053, 23.015], [3.707, 2.549, 20.9], [5.164, 4.434, 19.538], [6.746, 9.117, 20.504], [9.436, 9.556, 23.019], [6.772, 0.799, 24.119], [5.235, 0.73, 19.41], [5.629, 6.052, 24.538], [4.19, 6.056, 23.01], [6.576, 2.568, 21.046], [0.052, 4.304, 22.73], [1.449, 9.944, 20.473], [3.999, 6.252, 20.975], [1.528, 4.306, 24.116], [4.186, 9.556, 23.017], [5.625, 9.552, 24.545], [2.773, 0.813, 22.535], [7.479, 8.575, 16.789], [5.9, 4.923, 14.068], [10.324, 4.346, 19.571], [8.398, 3.826, 15.088], [3.678, 5.866, 13.312], [6.714, 6.48, 20.674], [4.062, 8.286, 12.44], [7.465, 5.258, 14.761], [5.072, 1.11, 16.911], [2.86, 9.456, 14.154], [8.286, 2.177, 16.945], [0.006, 7.85, 19.334], [4.139, 2.427, 15.357], [5.655, 8.531, 16.714], [4.994, 6.962, 18.47], [2.586, 8.168, 18.687], [9.314, 9.589, 20.946], [2.132, 9.008, 16.304], [7.004, 1.166, 15.142], [9.658, 2.531, 20.934], [7.536, 8.111, 12.394], [7.558, 10.245, 17.186], [1.4, 1.966, 19.614]]}, "structure_after_r2SCAN": {"cell_angstrom": [10.5, 10.5, 30.0], "elements": "O O Si O O Si O O O O Si Si O Si O O Si Si Si O Si O O O Si Si O O O O Si Si O O O O Si O O O O O Si O Si Si O Si O O O O Si O O O O O O O O Si O Si Si Si O O Si O O O O O Hf O O O O O O Hf Hf Hf Hf O Hf Hf O O O O O O O Hf O Hf O O O O O O Hf O Hf Hf O O Hf O Hf O O O O O Hf Hf Hf O O Hf O O O Hf O O O Hf Hf O O Hf O O O O Hf Hf O O Mo O Nd O Nd O O Mo Nd Nd Nd O O O O O O O O O Nd O O", "tags": "10011100110111100111001010010100011010000001010000110001011001111111010121122121211112211111222221211221122211222122111111112222111221221211222211111111111111111111111", "positions_angstrom": [[1.417, 1.888, 15.04], [4.109, 6.675, 7.582], [1.584, 4.051, 8.105], [9.316, 9.452, 12.213], [6.251, 6.324, 11.496], [3.932, 2.916, 11.589], [2.352, 7.379, 5.828], [8.678, 5.124, 7.722], [3.507, 1.829, 10.427], [8.561, 3.413, 9.718], [1.629, 8.667, 6.549], [2.55, 2.886, 14.444], [2.122, 8.475, 10.776], [0.995, 8.1, 9.652], [6.487, 0.138, 12.459], [1.655, 8.47, 8.175], [7.398, 9.168, 8.638], [2.477, 4.979, 16.402], [9.433, 10.099, 10.777], [2.31, 3.896, 17.614], [3.836, 0.393, 6.406], [2.869, 3.189, 7.637], [10.428, 9.301, 9.802], [0.127, 3.354, 7.94], [6.177, 10.57, 14.112], [7.943, 5.652, 6.358], [7.91, 9.407, 5.538], [0.43, 6.583, 10.015], [6.96, 10.434, 7.718], [4.111, 6.886, 10.174], [5.672, 6.67, 8.001], [6.789, 10.482, 6.097], [5.194, 10.15, 5.856], [4.311, 9.702, 10.121], [1.702, 6.347, 16.717], [5.534, 3.272, 6.763], [0.909, 5.159, 10.86], [0.074, 8.82, 6.061], [6.182, 8.06, 8.697], [6.534, 6.389, 6.67], [7.602, 4.289, 5.485], [2.514, 9.981, 6.155], [3.943, 3.288, 6.407], [5.959, 1.225, 10.068], [9.007, 8.393, 6.264], [3.741, 8.338, 10.82], [3.984, 0.674, 8.012], [2.973, 6.073, 6.576], [8.116, 2.613, 7.388], [3.692, 1.853, 5.653], [2.812, 2.997, 12.783], [1.725, 4.332, 9.703], [9.042, 3.619, 8.236], [3.614, 4.779, 5.753], [7.008, 1.477, 5.452], [4.355, 4.42, 11.048], [8.846, 6.849, 5.711], [2.108, 4.45, 14.868], [10.294, 3.95, 11.406], [8.65, 8.45, 7.862], [5.913, 5.393, 8.969], [4.436, 0.736, 9.592], [9.795, 1.215, 10.704], [9.229, 2.745, 11.013], [6.471, 1.553, 11.61], [5.243, 5.699, 10.454], [1.794, 5.654, 12.074], [7.86, 2.366, 11.852], [7.038, 2.917, 6.222], [7.904, 9.648, 10.107], [1.665, 5.462, 7.327], [5.282, 2.39, 12.296], [0.031, 6.276, 24.188], [8.935, 6.23, 20.585], [6.614, 4.613, 20.369], [7.672, 8.018, 22.179], [4.951, 1.022, 22.374], [-0.105, 0.405, 17.616], [7.716, 2.766, 24.133], [8.265, 6.484, 13.524], [0.026, 2.776, 24.193], [4.932, 7.96, 19.924], [0.25, 8.959, 17.23], [5.752, 5.137, 17.475], [1.474, 8.094, 20.107], [0.024, 9.779, 24.194], [6.424, 4.517, 23.76], [8.128, 8.011, 20.03], [2.753, 0.916, 17.725], [6.931, 6.273, 16.071], [3.352, 7.559, 14.685], [1.294, 5.819, 19.769], [7.672, 4.515, 22.175], [7.716, 9.762, 24.139], [4.951, 4.522, 22.37], [1.174, 8.028, 23.765], [-0.299, 1.024, 22.377], [6.615, 0.922, 20.162], [2.422, 8.033, 22.178], [8.082, 1.292, 18.894], [3.617, 9.509, 20.517], [7.672, 1.014, 22.181], [4.951, 8.025, 22.372], [6.924, 9.125, 14.445], [2.9, 0.91, 19.774], [-0.301, 8.027, 22.378], [3.836, 2.773, 22.66], [6.422, 8.018, 23.764], [4.035, 5.497, 16.276], [7.361, 7.901, 18.128], [1.172, 1.027, 23.768], [7.721, 6.262, 24.134], [9.087, 2.771, 22.662], [6.018, 3.284, 16.901], [5.275, 2.77, 24.188], [2.467, 9.778, 24.138], [7.522, 4.719, 18.61], [10.033, 3.218, 17.298], [2.928, 4.641, 19.925], [1.166, 2.056, 17.176], [9.975, 0.971, 19.778], [9.056, 8.582, 16.229], [4.582, 10.487, 14.423], [3.31, 7.665, 16.715], [2.422, 4.525, 22.174], [2.472, 6.277, 24.129], [2.469, 2.78, 24.136], [9.089, 6.271, 22.662], [3.38, 2.768, 20.55], [4.851, 4.626, 19.197], [6.41, 9.323, 20.151], [9.085, 9.774, 22.665], [6.42, 1.017, 23.765], [4.931, 0.936, 19.092], [5.278, 6.271, 24.184], [3.839, 6.274, 22.656], [6.236, 2.754, 20.739], [-0.299, 4.522, 22.376], [1.12, 10.136, 20.121], [3.609, 6.468, 20.608], [1.176, 4.524, 23.763], [3.834, 9.774, 22.663], [5.274, 9.77, 24.191], [2.422, 1.031, 22.181], [7.137, 8.752, 16.546], [5.838, 4.935, 13.845], [9.938, 4.547, 19.257], [8.338, 3.957, 14.923], [3.669, 5.883, 13.3], [6.361, 6.672, 20.405], [4.174, 8.289, 12.36], [7.38, 5.36, 14.549], [4.821, 1.242, 16.676], [2.674, 9.485, 13.866], [8.067, 2.253, 16.667], [-0.336, 8.087, 19.004], [3.898, 2.643, 15.21], [5.309, 8.705, 16.467], [4.651, 7.078, 18.167], [2.224, 8.39, 18.341], [8.954, 9.834, 20.593], [1.797, 9.143, 15.939], [6.786, 1.294, 14.908], [9.348, 2.759, 20.592], [7.349, 8.242, 12.314], [7.169, 10.42, 16.99], [1.113, 2.16, 19.301]]}, "notes_on_the_results": {"known_limit": "Where our DFT code holds a lanthanide's 4f shell in the core, it uses pslibrary's PAW files with an added f projector. That projector was set by agreement with VASP, so a repeat in VASP isn't wholly independent. "}, "run_times": ["melt and quench of 2 cells with the learned potential PET-MAD, 64 runs (167 atoms): 3,159 to 6,174 s each on 4 vCPUs (AMD EPYC).", "r²SCAN relaxation in our DFT code, 128 runs (167 atoms): 173 to 892 s each on 16 vCPUs (AMD EPYC, Intel Xeon).", "HSE06 single point in our DFT code, 4 runs (167 atoms): 528 to 905 s each on 16 vCPUs (AMD EPYC)."]}